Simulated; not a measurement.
{"formula": "Ba6As2PO", "space_group": "P2_1/c", "property": "Bader charges", "method": {"name": "r²SCAN+rVV10, with Bader's analysis of the density", "program": "our DFT code", "known_error": "In our tests on over 100 crystals, our DFT code's and VASP's mean charges of an element differed by 0.01 e in the median, and by about 0.3 e at most, in perchlorates, where our DFT code's match a calculation with all the electrons."}, "notes": ["Sites are numbered by element in the order of the structure's list, and are given only where an element's atoms differ by 0.05 e or more.", "A Bader charge is not an oxidation state: in a salt it's usually smaller, and in an alloy it also counts how the atoms share the space.", "Our own script averages the atoms' charges, and gives any maximum of the density on a bond between two like atoms of a non-metal or metalloid to those atoms.", "Electrons between the atoms, as in an electride, count as an atom's unless the density has a maximum there."], "caution": "The crystal's structure or ground state is in some doubt; see the notes after the results.", "values": {"mean_charges_e": {"Ba": 1.2, "As": -1.91, "P": -1.88, "O": -1.49}, "charges_of_unlike_sites_e": {"Ba1": 1.15, "Ba2": 1.24, "Ba3": 1.2}, "mean_basin_volumes_Å3": {"Ba": 31.8, "As": 47.0, "P": 39.3, "O": 18.2}}, "structure": {"cell": {"a": 7.452, "b": 8.465, "c": 13.129, "beta": 124.27}, "sites": [["Ba", "4e", 0.1415, 0.0467, 0.268], ["Ba", "4e", 0.2548, 0.6786, 0.0578], ["Ba", "4e", 0.399, 0.1986, 0.0659], ["As", "4e", 0.2918, 0.0949, 0.7481], ["P", "2a", 0, 0, 0], ["O", "2d", 0.5, 0, 0.5]], "relaxed_in": "r²SCAN+rVV10", "starting_structure": "a calculated one from the Alexandria database"}, "ground_state": {"method": "r²SCAN+rVV10", "program": "our DFT code", "energy_above_hull_meV_per_atom": 91, "magnetic_order": "ferromagnetic", "kind_of_order_is_decided_in_this_method": false}, "notes_on_the_results": {"notes": ["The remaining notes are on the crystal's structure and ground state.", "The magnetic order is undecided, since a rougher run with opposed spins, which are slight within the atomic spheres, ended near or below parallel spins and wasn't followed up. DFT often gives a metal weak moments that the real one lacks, so this one's may not be real."]}, "run_times": {"this_property": ["Our DFT code, r²SCAN+rVV10 single point with Bader charges (20 atoms, 140 k-points, spin-polarised): 68 s on 16 vCPUs (AMD EPYC)."]}}